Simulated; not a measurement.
{"formula": "LiThNS", "space_group": "P4/nmm", "property": "spin–orbit splittings at the band edges", "method": {"name": "r²SCAN with spin–orbit coupling", "program": "our DFT code", "known_error": "In our tests on 11 semiconductors with no atom heavier than tellurium, r²SCAN's split-off energies were typically 5% under the measured ones (in Carrier and Wei, arXiv:cond-mat/0403409), while its gaps are usually too narrow, and its spin splittings have had only one test against measurement (Sakano et al., arXiv:1205.3005)."}, "notes": ["The bands, and so the gap, were made self-consistent with spin–orbit coupling, with no atom moved.", "The crystal has an inversion, which with time reversal keeps every level twofold, so no band's spins are split.", "Coordinates of k are in the reciprocal axes of the conventional cell.", "The remaining notes are on the crystal's structure and ground state.", "The gap in r²SCAN is typically 20 to 30% too narrow, by our tests."], "structure": {"origin_choice": 2, "cell": {"a": 4.009, "c": 8.775}, "sites": [["Li", "2a", 0.75, 0.25, 0], ["Th", "2c", 0.25, 0.25, 0.3657], ["N", "2b", 0.75, 0.25, 0.5], ["S", "2c", 0.25, 0.25, 0.8393]], "relaxed_in": "r²SCAN", "starting_structure": "a calculated one from the Alexandria database"}, "values": {"r²SCAN_gap_without_the_coupling_eV": 2.69, "r²SCAN_gap_with_the_coupling_eV": 2.64, "valence_top_at": "near k = (0.31, 0.31, 0.04)", "conduction_bottom_at": "Γ", "valence_spin_splitting_meV": 0, "valence_spin_splitting_coefficient_α_eV_Å": 0, "conduction_spin_splitting_meV": 0, "conduction_spin_splitting_coefficient_α_eV_Å": 0}, "ground_state": {"method": "r²SCAN", "program": "our DFT code", "energy_above_hull_meV_per_atom": 34, "magnetic_order": "none"}, "repeats": [{"of": "a study of the band edges with spin–orbit coupling", "report": ["VASP calculated the crystal again in r²SCAN with spin–orbit coupling, self-consistently and with no atom moved. VASP's levels were taken at the k-points of our DFT code's edges. The bands without the coupling are our DFT code's.", "Band gap with the coupling: 2.69 eV, indirect, from a point near k = (0.31, 0.31, 0.04) to Γ. Here k is in the reciprocal axes of the conventional cell.", "Without the coupling, neither edge is a threefold level that lies clear of the other bands, so no split-off energy is given.", "The crystal has an inversion, which with time reversal keeps every level twofold, so no band's spins are split."]}], "notes_on_the_results": {"notes": ["Without the coupling, neither edge is a threefold level that lies clear of the other bands, so no split-off energy is given."]}, "run_times": {"this_property": ["Our DFT code, r²SCAN+SOC single point with band energies (8 atoms, 64 k-points, with a search for the band edges over many further k-points): 8 s on 16 vCPUs (Intel Xeon)."]}}